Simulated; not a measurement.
{"material": "amorphous Al₀.₇Ta₀.₃O₁.₈ on Si₃Ge", "family": "amorphous insulators on silicon, germanium and other cubic channels", "design": {"channel": "Si3Ge", "host": "Al", "guest": "Ta", "share": 0.3, "nitrogen": 0}, "what": "one cell of amorphous Al₀.₇Ta₀.₃O₁.₈", "formula": "Al28Ta12O72", "method": "Quenched from the melt with the learned potential PET-MAD, which also gave the vibrations, and relaxed with its cell in r²SCAN (our DFT code). The gap with vibrations is from one snapshot, so its difference from the gap at rest is noisy. A gap is at Γ. It passes over one filled level for every 20 anions, and up to as many empty ones that are spread over fewer than ten atoms. The number of empty levels that are passed over is 4 in r²SCAN, 4 in HSE06, and in dielectric-dependent PBE0 4 at rest and 3 in the snapshot. So those four gaps may not all end on the same level. With 3 empty levels passed over in each, and the same filled ones, the gaps would be 4.39, 5.59, 7.04 and 6.62 eV. Our DFT code is version 0.2.0, and VASP is version 6.6.1, in our patched build r10. PET-MAD gives forces in two ways, as the gradient of its energy and by a quicker direct prediction, which needn't agree with it. This cell was quenched with the gradient, and the glasses in the method's own check against measurements with the direct forces. The optical permittivity is from r²SCAN in VASP.", "check_against_measurements": {"summary": "This method failed its check, against internal photoemission from one group on 12 channels and photoemission from seven groups on silicon. Between channels, a change in the insulator's conduction edge over the channel's valence edge was 0.68 eV off (root mean square), where 0.5 was allowed and predicting no change gives 0.70. A change of insulator was 0.69 eV off for electrons, against 0.64, and 0.87 for holes, against 0.92. Without silica, both were about twice as far off as predicting no change. Against internal photoemission, the conduction edges of insulators other than silica lay 0.5 eV too low on silicon, on average, and 0.5 eV too high on germanium. Barriers for holes were 0.7 eV too high on average, and Al₂O₃'s and HfO₂'s on silicon 0.9 to 2.3 eV too high. Nine of the alloy channels weren't compared, SiGe among them. The channel's gap, which the barrier for electrons subtracts, is unchecked, as are the density, the permittivity and the bonds.", "properties": {}}, "caveats": ["By our own rule, a cell is partly crystallised if its cations' strongest Bragg peak is over half a perfect crystal's. Glassy ones have 0.15 to 0.4 of it, and some lie between.", "The hybrid's gaps of these glasses can miss those of real films by about 2 eV either way. Silica's is 9.9 eV against a measured 8.9 (Afanas'ev and Stesmans, 2000)."], "quench_ps": 13.8, "partly_crystallised": false, "density_g_cm3": 4.805, "optical_permittivity_zz": 3.159, "gap_ev": {"r2scan": 4.548, "hse06": 5.716, "dielectric_dependent_pbe0": 7.146, "dielectric_dependent_pbe0_with_vibrations": 6.621}, "cations": {"Al": {"anions_around": 4.393, "median_bond_angstrom": 1.8}, "Ta": {"anions_around": 5.833, "median_bond_angstrom": 1.989}}, "largest_force_left_ev_angstrom": 0.052, "structure_from_learned_potential": {"lattice_angstrom": [[11.262, 0.0, 0.0], [0.0, 11.262, 0.0], [0.0, 0.0, 11.262]], "sites_fractional": [["O", 0.4558, 0.4413, 0.4354], ["Al", 0.864, 0.9641, 0.9966], ["Al", 0.6687, 0.214, 0.252], ["Al", 0.1608, 0.3354, 0.3026], ["Al", 0.9497, 0.1558, 0.2077], ["O", 0.4365, 0.4439, 0.1951], ["O", 0.5502, 0.0689, 0.681], ["O", 0.2601, 0.1377, 0.037], ["Al", 0.7927, 0.2863, 0.8531], ["O", 0.3499, 0.8359, 0.0582], ["O", 0.372, 0.6595, 0.4463], ["Ta", 0.9562, 0.0567, 0.7089], ["Al", 0.5341, 0.3355, 0.8569], ["O", 0.0337, 0.3634, 0.3976], ["O", 0.8714, 0.367, 0.9598], ["O", 0.2398, 0.4558, 0.3872], ["O", 0.2684, 0.6444, 0.2095], ["O", 0.934, 0.7486, 0.2877], ["O", 0.7864, 0.8938, 0.3936], ["Al", 0.2651, 0.8004, 0.1908], ["Ta", 0.3635, 0.5501, 0.3045], ["Ta", 0.8152, 0.7918, 0.7641], ["Al", 0.7838, 0.7296, 0.3762], ["Al", 0.4221, 0.7512, 0.9443], ["O", 0.5577, 0.8719, 0.2358], ["O", 0.2502, 0.7472, 0.6501], ["Ta", 0.7762, 0.4856, 0.6174], ["O", 0.1141, 0.5235, 0.9384], ["O", 0.6629, 0.3383, 0.1504], ["Al", 0.616, 0.0929, 0.9959], ["O", 0.642, 0.7317, 0.4491], ["Al", 0.1964, 0.992, 0.746], ["O", 0.9019, 0.8138, 0.0404], ["O", 0.3459, 0.1728, 0.7924], ["O", 0.3381, 0.848, 0.3221], ["O", 0.5045, 0.9937, 0.4093], ["Ta", 0.546, 0.1117, 0.5207], ["O", 0.3309, 0.5178, 0.6259], ["Ta", 0.8478, 0.0349, 0.4418], ["O", 0.7138, 0.9808, 0.9789], ["Al", 0.9715, 0.5058, 0.4426], ["O", 0.8757, 0.9589, 0.5928], ["Al", 0.5877, 0.7363, 0.1712], ["Al", 0.6152, 0.7347, 0.605], ["O", 0.9756, 0.017, 0.329], ["O", 0.967, 0.154, 0.5526], ["O", 0.5207, 0.6145, 0.6481], ["O", 0.4727, 0.8136, 0.5669], ["Al", 0.2482, 0.145, 0.1934], ["Al", 0.3357, 0.9976, 0.0231], ["O", 0.6846, 0.8503, 0.6873], ["O", 0.8608, 0.1703, 0.7796], ["O", 0.132, 0.8719, 0.194], ["O", 0.1221, 0.5648, 0.6924], ["O", 0.5528, 0.2186, 0.3604], ["Al", 0.0327, 0.2938, 0.5435], ["O", 0.1818, 0.3298, 0.5906], ["O", 0.5545, 0.6954, 0.0234], ["O", 0.9833, 0.5595, 0.1198], ["O", 0.7311, 0.7109, 0.2238], ["O", 0.2724, 0.3754, 0.8108], ["O", 0.3037, 0.2492, 0.3016], ["O", 0.7077, 0.1234, 0.5073], ["O", 0.1252, 0.2898, 0.9564], ["O", 0.6474, 0.4277, 0.5442], ["O", 0.1624, 0.4057, 0.1642], ["O", 0.7562, 0.6892, 0.8791], ["Al", 0.4953, 0.4679, 0.5901], ["Al", 0.33, 0.2861, 0.6804], ["Al", 0.2796, 0.2472, 0.9233], ["O", 0.0789, 0.8299, 0.4592], ["O", 0.104, 0.1172, 0.7541], ["O", 0.0823, 0.9059, 0.6882], ["O", 0.4995, 0.662, 0.2744], ["O", 0.4739, 0.0433, 0.9513], ["O", 0.3235, 0.9869, 0.6566], ["Al", 0.4197, 0.2982, 0.3929], ["Ta", 0.8826, 0.6857, 0.1372], ["Al", 0.0383, 0.8711, 0.3131], ["Ta", 0.2235, 0.5344, 0.8179], ["O", 0.9474, 0.7246, 0.687], ["O", 0.745, 0.6433, 0.6532], ["O", 0.5833, 0.4626, 0.9478], ["O", 0.9252, 0.0755, 0.0792], ["O", 0.8081, 0.1617, 0.3006], ["O", 0.3405, 0.6356, 0.8802], ["O", 0.2754, 0.9621, 0.8769], ["O", 0.9241, 0.3249, 0.1662], ["O", 0.0892, 0.5954, 0.4868], ["O", 0.3599, 0.0328, 0.1883], ["Al", 0.5021, 0.0148, 0.2439], ["Al", 0.3813, 0.6796, 0.6055], ["Al", 0.6641, 0.5963, 0.9618], ["Ta", 0.4321, 0.9924, 0.7808], ["O", 0.43, 0.3068, 0.9782], ["O", 0.894, 0.9329, 0.8336], ["O", 0.7499, 0.4045, 0.7591], ["O", 0.9303, 0.4158, 0.5782], ["O", 0.7626, 0.553, 0.0766], ["O", 0.6487, 0.2296, 0.9056], ["Al", 0.198, 0.489, 0.5457], ["Al", 0.5201, 0.3889, 0.0803], ["O", 0.4818, 0.3587, 0.7113], ["O", 0.5948, 0.1109, 0.157], ["Al", 0.8017, 0.3986, 0.097], ["Ta", 0.093, 0.7492, 0.6007], ["Ta", 0.4749, 0.7986, 0.3947], ["Ta", 0.0499, 0.4008, 0.0462], ["O", 0.8387, 0.583, 0.4342], ["O", 0.1048, 0.1889, 0.2406], ["O", 0.4094, 0.2243, 0.5383], ["O", 0.4724, 0.8372, 0.8241]]}, "structure_after_r2scan": {"lattice_angstrom": [[11.474, 0.081, 0.015], [0.081, 11.023, 0.131], [0.015, 0.131, 11.147]], "sites_fractional": [["O", 0.4655, 0.443, 0.4287], ["Al", 0.86, 0.9646, 0.9962], ["Al", 0.6694, 0.2156, 0.2489], ["Al", 0.1605, 0.3316, 0.2989], ["Al", 0.9496, 0.1557, 0.2072], ["O", 0.4354, 0.4385, 0.1952], ["O", 0.5449, 0.0711, 0.6819], ["O", 0.2605, 0.1406, 0.0358], ["Al", 0.7943, 0.2901, 0.8552], ["O", 0.3531, 0.836, 0.0637], ["O", 0.3668, 0.6588, 0.448], ["Ta", 0.9553, 0.0557, 0.7141], ["Al", 0.5404, 0.3399, 0.8565], ["O", 0.0386, 0.3628, 0.3972], ["O", 0.8739, 0.3728, 0.958], ["O", 0.2494, 0.4449, 0.3853], ["O", 0.2653, 0.6455, 0.2111], ["O", 0.9316, 0.7518, 0.2944], ["O", 0.7818, 0.895, 0.403], ["Al", 0.2638, 0.8045, 0.1939], ["Ta", 0.3661, 0.5515, 0.3033], ["Ta", 0.8118, 0.7977, 0.7474], ["Al", 0.7776, 0.7318, 0.3802], ["Al", 0.4241, 0.7494, 0.95], ["O", 0.5554, 0.879, 0.2411], ["O", 0.2523, 0.7185, 0.6824], ["Ta", 0.7777, 0.4869, 0.6098], ["O", 0.1159, 0.5343, 0.9292], ["O", 0.6666, 0.3448, 0.1495], ["Al", 0.6156, 0.0904, 0.9928], ["O", 0.6347, 0.7314, 0.4489], ["Al", 0.1941, 0.9821, 0.7513], ["O", 0.9075, 0.8153, 0.0418], ["O", 0.3413, 0.1758, 0.7894], ["O", 0.3344, 0.8527, 0.325], ["O", 0.5012, 0.994, 0.4165], ["Ta", 0.5442, 0.1173, 0.5208], ["O", 0.3314, 0.5006, 0.6196], ["Ta", 0.8446, 0.0371, 0.4462], ["O", 0.7121, 0.9745, 0.9805], ["Al", 0.9733, 0.5062, 0.4408], ["O", 0.8742, 0.9518, 0.6017], ["Al", 0.5896, 0.7435, 0.1737], ["Al", 0.607, 0.7336, 0.6065], ["O", 0.9699, 0.0157, 0.3329], ["O", 0.9641, 0.1501, 0.5526], ["O", 0.5186, 0.6057, 0.6482], ["O", 0.4642, 0.8099, 0.5711], ["Al", 0.2457, 0.1403, 0.1934], ["Al", 0.3417, 0.0005, 0.0249], ["O", 0.6758, 0.8549, 0.6806], ["O", 0.8647, 0.1744, 0.7821], ["O", 0.1326, 0.8785, 0.1998], ["O", 0.1166, 0.5546, 0.6821], ["O", 0.5449, 0.2141, 0.3488], ["Al", 0.0342, 0.2902, 0.5455], ["O", 0.1793, 0.3227, 0.5927], ["O", 0.5596, 0.7011, 0.0258], ["O", 0.9839, 0.561, 0.1219], ["O", 0.7305, 0.7155, 0.2268], ["O", 0.279, 0.3864, 0.8132], ["O", 0.2994, 0.2421, 0.3007], ["O", 0.7042, 0.127, 0.5076], ["O", 0.1266, 0.2944, 0.9472], ["O", 0.6538, 0.4222, 0.5388], ["O", 0.1599, 0.4044, 0.1579], ["O", 0.7576, 0.6989, 0.8724], ["Al", 0.5035, 0.4597, 0.5839], ["Al", 0.3317, 0.2979, 0.6789], ["Al", 0.2826, 0.2533, 0.9214], ["O", 0.0861, 0.8268, 0.4663], ["O", 0.1013, 0.1091, 0.7562], ["O", 0.0851, 0.8883, 0.7012], ["O", 0.4964, 0.6653, 0.2722], ["O", 0.4753, 0.0436, 0.9495], ["O", 0.3163, 0.9818, 0.6572], ["Al", 0.414, 0.3027, 0.383], ["Ta", 0.8829, 0.688, 0.1424], ["Al", 0.0392, 0.8691, 0.3195], ["Ta", 0.2285, 0.5488, 0.8106], ["O", 0.941, 0.7161, 0.6698], ["O", 0.7396, 0.6462, 0.649], ["O", 0.5879, 0.4689, 0.946], ["O", 0.9186, 0.0781, 0.0776], ["O", 0.8064, 0.1633, 0.3016], ["O", 0.3461, 0.6285, 0.8959], ["O", 0.2769, 0.9613, 0.8817], ["O", 0.9267, 0.3244, 0.1658], ["O", 0.0935, 0.592, 0.4756], ["O", 0.3654, 0.0359, 0.1882], ["Al", 0.5035, 0.0279, 0.2494], ["Al", 0.3799, 0.6712, 0.6077], ["Al", 0.6687, 0.6043, 0.96], ["Ta", 0.4259, 0.9933, 0.779], ["O", 0.4366, 0.3087, 0.9761], ["O", 0.8907, 0.9311, 0.8339], ["O", 0.7506, 0.4082, 0.7567], ["O", 0.9308, 0.4128, 0.5771], ["O", 0.7663, 0.559, 0.0762], ["O", 0.6538, 0.2305, 0.9059], ["Al", 0.1973, 0.4815, 0.5407], ["Al", 0.5232, 0.3917, 0.0787], ["O", 0.4891, 0.3538, 0.71], ["O", 0.5987, 0.1134, 0.1529], ["Al", 0.8059, 0.4017, 0.0978], ["Ta", 0.0935, 0.7366, 0.6085], ["Ta", 0.4699, 0.8021, 0.3959], ["Ta", 0.0508, 0.4051, 0.0375], ["O", 0.8386, 0.5823, 0.437], ["O", 0.1036, 0.1835, 0.2392], ["O", 0.4098, 0.2324, 0.5348], ["O", 0.4706, 0.8347, 0.8242]]}, "run_times": ["r²SCAN and HSE06 on the channel's crystal in our DFT code (8 atoms): 120 s on 16 vCPUs (Intel Xeon).", "melt and quench of the insulator on the channel with PET-MAD, 10 runs (233 atoms): 605 to 1,490 s each on 16 vCPUs (AMD EPYC, Intel Xeon).", "r²SCAN relaxation of the stack in our DFT code, 10 runs (233 atoms): 104 to 267 s each on 16 vCPUs (AMD EPYC, Intel Xeon).", "melt, quench and vibrations of the glass with PET-MAD, on its energy's gradient, 6 runs (112 atoms): 3,404 to 3,529 s each on 4 vCPUs (AMD EPYC).", "r²SCAN relaxation of the glass in our DFT code, 6 runs (112 atoms): 133 to 341 s each on 16 vCPUs (AMD EPYC, Intel Xeon).", "levels of the glass in our DFT code, once with HSE06 and twice with dielectric-dependent PBE0, 6 runs (112 atoms): 190 to 817 s each on 16 vCPUs (AMD EPYC, Intel Xeon)."]}